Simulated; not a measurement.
{"formula": "MgV2Rh9", "space_group": "P4/mmm", "property": "Bader charges", "method": {"name": "r²SCAN, with Bader's analysis of the density", "program": "our DFT code", "known_error": "In our tests on over 100 crystals, our DFT code's and VASP's mean charges of an element differed by 0.01 e in the median, and by about 0.3 e at most, in perchlorates, where our DFT code's match a calculation with all the electrons."}, "notes": ["Sites are numbered by element in the order of the structure's list, and are given only where an element's atoms differ by 0.05 e or more.", "A Bader charge is not an oxidation state: in a salt it's usually smaller, and in an alloy it also counts how the atoms share the space.", "Our own script averages the atoms' charges, and gives any maximum of the density on a bond between two like atoms of a non-metal or metalloid to those atoms.", "Electrons between the atoms, as in an electride, count as an atom's unless the density has a maximum there."], "values": {"mean_charges_e": {"Mg": 1.61, "V": 1.31, "Rh": -0.47}, "charges_of_unlike_sites_e": {"Rh1": -0.67, "Rh2": -0.4, "Rh3": -0.38, "Rh4": -0.49}, "mean_basin_volumes_Å3": {"Mg": 5.0, "V": 9.0, "Rh": 15.7}}, "structure": {"cell": {"a": 3.796, "c": 11.416}, "sites": [["Mg", "1a", 0, 0, 0], ["V", "2g", 0, 0, 0.3291], ["Rh", "1c", 0.5, 0.5, 0], ["Rh", "2e", 0, 0.5, 0.5], ["Rh", "2h", 0.5, 0.5, 0.3379], ["Rh", "4i", 0, 0.5, 0.1763]], "relaxed_in": "r²SCAN", "starting_structure": "a calculated one from the Alexandria database"}, "ground_state": {"method": "r²SCAN", "program": "our DFT code", "energy_above_hull_meV_per_atom": 10, "magnetic_order": "none"}, "run_times": {"this_property": ["Our DFT code, r²SCAN single point with Bader charges (12 atoms, 486 k-points): 29 s on 4 vCPUs (AMD EPYC)."]}}